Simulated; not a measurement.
{"title": "The residual resistivity of ZrN (rock salt) with B on sites of N, 2.9 for each 100 of all its sites, which is 6% of its N sites", "composition, at.%": {"Zr": 50.0, "N": 47.1, "B": 2.9}, "the perfect crystal": "ZrN (rock salt), Fm-3m (225)", "series": ["The residual resistivity of ZrN (rock salt) with B on sites of N", "The residual resistivity of ZrN (rock salt) with defects, about 3 for each 100 of all the crystal's sites", "The residual resistivity of nitrides with B on sites of N, about 3 for each 100 of all the crystal's sites"], "method": "The Kubo–Greenwood formula, summed by our own script on the levels and velocities of plane-wave PAW DFT in VASP 6.6.1, in r²SCAN, PBEsol and LDA, all on structures that PBEsol relaxed at 520 eV on 2×2×2 k-points. Each method has one self-consistent run on each cell, on 8 other inequivalent k-points, at 400 eV, with a Gaussian smearing of 0.1 eV and the PBE PAW datasets B, N and Zr_sv. The runs have no spin, and no moments were tried. A periodic cell conducts perfectly by itself, so each one's conductivity, as a mean over directions, was summed with an added scattering rate η of 0.1 to 0.5 eV (a Lorentzian's half width), and fitted to 1/(ρ + aη) + cη. The result is the cells' mean ρ, and the extrapolation is our own. The atoms are at rest, so it leaves out phonons, as well as grain boundaries, surfaces, spin–orbit coupling and localisation beyond the cell.", "structures found by": "Three supercells of different shapes each had 104 Zr and 104 N sites. In each, 6 random N atoms were replaced by B. Each cell was shaken and relaxed on the learned potential PET-MAD, and PBEsol then relaxed its atoms and its cell. The disorder is frozen in, and wasn't annealed. We didn't calculate whether the crystal would hold so much, or would hold it in this form, so a real film may instead have other defects, clusters or a second phase.", "our tests": "We compared about 680 of our results with about 3 defects for each 100 sites, in PBEsol, with the dilute limit by another method and program, which they needn't match exactly. In hosts with ample carriers, about 530 defects with no spin gave a median of 0.99 times that limit, with four fifths between 0.78 and 1.22 times, and all between 0.3 and 2.5. Another 70 weak scatterers, whose limit is under 5 µΩ·cm, gave 0.8 to 2.3 times, and 34 that were run with spin 0.2 to 1.9. In semimetals and other hosts with few carriers, 46 gave 0.1 to 3.3 times. That leaves out the cases that we call unresolved and ten whose guests lay in another place, and no larger amount was compared. The functionals share these errors, so their spread is no bound on them.", "lab check": "This method narrowly passed its lab check on crystals. r²SCAN (or PBEsol, for three with moments) was off by a factor of 1.32 on average, where our limit for passing is 1.35, against the measured residual resistivities of 21 crystals with 2 to 26% of vacancies or solutes. It gave 0.6 to 1.3 times the measured value, but 3.5 times for one nitride whose perfect crystal is unstable. It put in the right order all ten pairs that differ only in amount, and whose measured values differ by over 20%. None had interstitials or exchanged atoms, and none was of NiAl, TiN, Ru, Mo, Rh or Ir.", "results": {"r²SCAN": {"the residual resistivity, in µΩ·cm": 5.0, "the same from each cell alone, µΩ·cm": [5.5, 5.3, 4.3], "the same from η of 0.2 to 0.6 eV, µΩ·cm": 5.6, "the same for the perfect crystal, which should give zero, µΩ·cm": 0.1, "states at the Fermi level, per eV and atom": 0.33, "the perfect crystal's states there": 0.31}, "PBEsol": {"the residual resistivity, in µΩ·cm": 5.4, "the same from each cell alone, µΩ·cm": [6.2, 5.5, 4.4], "the same from η of 0.2 to 0.6 eV, µΩ·cm": 6.0, "the same for the perfect crystal, which should give zero, µΩ·cm": 0.1, "states at the Fermi level, per eV and atom": 0.34, "the perfect crystal's states there": 0.32}, "LDA": {"the residual resistivity, in µΩ·cm": 5.4, "the same from each cell alone, µΩ·cm": [6.3, 5.5, 4.4], "the same from η of 0.2 to 0.6 eV, µΩ·cm": 6.0, "the same for the perfect crystal, which should give zero, µΩ·cm": 0.1, "states at the Fermi level, per eV and atom": 0.35, "the perfect crystal's states there": 0.32}}, "the methods' range, as % of their mean": 8, "the resistivity over the number of defects for each 100 of all the sites, µΩ·cm": {"r²SCAN": 1.7, "PBEsol": 1.9, "LDA": 1.9}, "each element's rough share of the states at the Fermi level within the atoms' spheres, in r²SCAN, %": {"Zr": 82, "N": 17, "B": 1}, "the relaxed cells, in PBEsol": {"density, g/cm³": 7.3, "the perfect crystal's density, g/cm³": 7.4, "swelling over the perfect crystal with as many sites, % by volume (unsure by 0.5 points or more)": 1.1, "the largest principal strain of any cell against the perfect crystal, at equal volumes, % (unsure by up to 2 points)": 0.2, "rms move of the atoms from their sites, Å": 0.02, "shortest and typical distance from an atom of the first element to the nearest of the second, Å": {"B–B": [3.24, 4.87], "B–N": [3.22, 3.23], "B–Zr": [2.29, 2.3], "N–N": [3.16, 3.2], "N–Zr": [2.26, 2.27], "Zr–Zr": [3.19, 3.21]}}, "the first cell": {"vectors, Å": [[6.856, -9.148, 6.862], [-11.42, -6.847, 0.012], [4.584, -6.854, -11.439]], "atoms, Å": [["B", 0.01, -15.99, -4.57], ["B", -2.26, -11.43, -6.86], ["B", 2.29, -13.71, 0.01], ["B", 2.29, -4.57, -4.57], ["B", 4.57, -6.85, 0.0], ["B", 2.31, -18.29, -4.57], ["N", -2.31, -18.3, -4.56], ["N", -2.25, -9.12, -9.14], ["N", 6.87, -16.0, -2.28], ["N", 9.16, -13.72, -2.31], ["N", 0.0, -18.3, -2.25], ["N", 2.32, -11.43, -6.86], ["N", 4.58, -9.14, -6.86], ["N", -4.57, -13.73, -6.86], ["N", 2.32, -13.67, -4.6], ["N", 4.57, -11.42, -4.57], ["N", -4.58, -15.99, -4.56], ["N", 2.32, -16.0, -2.27], ["N", 4.6, -13.72, -2.3], ["N", 6.86, -11.43, -2.28], ["N", -2.29, -15.99, -2.26], ["N", -4.58, -9.15, -6.83], ["N", 4.6, -15.99, 0.0], ["N", 6.87, -13.71, -0.02], ["N", -2.27, -18.26, -0.01], ["N", 0.03, -9.12, -6.86], ["N", 2.3, -6.87, -6.88], ["N", -6.84, -11.42, -6.87], ["N", -2.28, -13.71, -4.55], ["N", 0.04, -11.4, -4.55], ["N", 2.28, -9.15, -4.57], ["N", 4.59, -6.87, -4.6], ["N", -4.55, -11.43, -4.55], ["N", 0.0, -13.7, -2.28], ["N", 2.29, -11.41, -2.3], ["N", 4.57, -9.15, -2.3], ["N", -4.55, -13.71, -2.3], ["N", 0.0, -16.02, 0.03], ["N", 4.59, -11.43, 0.0], ["N", -4.55, -16.01, 0.01], ["N", -4.57, -6.87, -4.55], ["N", 4.57, -13.71, 2.31], ["N", 6.84, -11.41, 2.29], ["N", -2.28, -15.97, 2.3], ["N", -2.27, -9.12, -4.55], ["N", -0.01, -6.86, -4.57], ["N", -6.83, -9.12, -4.56], ["N", -2.27, -11.43, -2.27], ["N", 0.01, -9.13, -2.29], ["N", 2.27, -6.86, -2.29], ["N", -6.83, -11.4, -2.28], ["N", -2.28, -13.7, 0.0], ["N", -0.01, -11.41, 0.0], ["N", 2.27, -9.13, 0.0], ["N", -4.55, -11.4, 0.0], ["N", -0.01, -13.7, 2.31], ["N", 2.29, -11.41, 2.31], ["N", 4.57, -9.16, 2.3], ["N", -4.55, -13.7, 2.31], ["N", -6.85, -6.84, -2.27], ["N", 2.28, -13.71, 4.6], ["N", 4.58, -11.44, 4.57], ["N", -4.56, -16.0, 4.58], ["N", -4.57, -9.14, -2.28], ["N", -2.28, -6.85, -2.29], ["N", -0.01, -4.57, -2.27], ["N", -9.13, -9.12, -2.26], ["N", -2.28, -9.14, 0.0], ["N", -0.02, -6.85, 0.0], ["N", 2.27, -4.56, 0.02], ["N", -6.85, -9.11, 0.01], ["N", -2.28, -11.42, 2.28], ["N", 0.0, -9.14, 2.29], ["N", 2.27, -6.86, 2.31], ["N", -6.85, -11.41, 2.32], ["N", -2.28, -13.72, 4.56], ["N", 0.02, -11.42, 4.56], ["N", 2.29, -9.15, 4.57], ["N", 4.57, -6.87, 4.59], ["N", 0.0, -18.3, -6.89], ["N", -6.83, -4.57, -0.01], ["N", 6.9, -18.29, -4.57], ["N", 9.17, -16.01, -4.57], ["N", 0.01, -20.61, -4.57], ["N", -4.58, -6.84, 0.01], ["N", -2.28, -4.57, 0.01], ["N", 0.02, -2.3, 0.0], ["N", -9.13, -6.87, 0.01], ["N", -4.57, -9.14, 2.27], ["N", -2.29, -6.85, 2.29], ["N", 0.01, -4.58, 2.29], ["N", -4.55, -16.0, -9.14], ["N", 2.32, -15.98, -6.89], ["N", 4.59, -13.72, -6.87], ["N", 6.88, -11.44, -6.86], ["N", -2.28, -16.02, -6.87], ["N", 4.63, -15.98, -4.57], ["N", 6.87, -13.72, -4.57], ["N", -2.27, -13.72, -9.16], ["N", 0.03, -11.42, -9.15], ["N", 2.3, -9.14, -9.15], ["N", 4.59, -6.86, -9.16], ["N", -4.57, -11.44, -9.14], ["N", 0.04, -13.71, -6.88], ["Zr", 6.87, -13.71, -6.85], ["Zr", 2.3, -20.59, -4.58], ["Zr", 4.61, -18.28, -4.58], ["Zr", 6.89, -16.0, -4.57], ["Zr", 9.14, -13.73, -4.58], ["Zr", 0.01, -13.7, -9.15], ["Zr", 2.31, -11.42, -9.15], ["Zr", 4.59, -9.14, -9.15], ["Zr", -2.27, -18.29, -6.84], ["Zr", 0.02, -16.01, -6.87], ["Zr", 2.31, -13.7, -6.87], ["Zr", 4.6, -11.43, -6.86], ["Zr", -0.01, -18.32, -4.57], ["Zr", 2.33, -15.97, -4.58], ["Zr", 4.6, -13.7, -4.59], ["Zr", 6.84, -11.43, -4.57], ["Zr", 0.01, -20.58, -2.29], ["Zr", 2.3, -18.29, -2.27], ["Zr", 4.59, -15.99, -2.28], ["Zr", 6.88, -13.71, -2.3], ["Zr", -4.54, -13.71, -9.13], ["Zr", -2.27, -11.42, -9.16], ["Zr", 0.02, -9.13, -9.14], ["Zr", 2.3, -6.86, -9.16], ["Zr", -4.57, -16.0, -6.85], ["Zr", -2.26, -13.73, -6.85], ["Zr", 0.04, -11.41, -6.86], ["Zr", 2.31, -9.15, -6.86], ["Zr", 4.57, -6.86, -6.88], ["Zr", -2.29, -16.01, -4.56], ["Zr", 0.01, -13.69, -4.58], ["Zr", 2.31, -11.42, -4.58], ["Zr", 4.57, -9.15, -4.58], ["Zr", -2.28, -18.28, -2.29], ["Zr", 0.02, -16.0, -2.26], ["Zr", 2.29, -13.71, -2.3], ["Zr", 4.58, -11.44, -2.28], ["Zr", 0.0, -18.29, 0.03], ["Zr", 2.29, -16.01, 0.02], ["Zr", 4.59, -13.71, 0.01], ["Zr", 6.87, -11.44, 0.01], ["Zr", -4.56, -11.44, -6.85], ["Zr", -2.27, -9.12, -6.85], ["Zr", 0.02, -6.84, -6.85], ["Zr", 2.29, -4.57, -6.88], ["Zr", -4.55, -13.71, -4.58], ["Zr", -2.26, -11.42, -4.55], ["Zr", 0.0, -9.13, -4.58], ["Zr", 2.29, -6.87, -4.59], ["Zr", -4.58, -15.99, -2.27], ["Zr", -2.27, -13.71, -2.28], ["Zr", 0.01, -11.41, -2.27], ["Zr", 2.3, -9.13, -2.28], ["Zr", 4.57, -6.85, -2.31], ["Zr", -2.28, -15.99, 0.02], ["Zr", 0.0, -13.71, 0.01], ["Zr", 2.29, -11.41, 0.01], ["Zr", 4.57, -9.16, 0.0], ["Zr", -2.28, -18.26, 2.3], ["Zr", 0.01, -15.98, 2.31], ["Zr", 2.28, -13.71, 2.31], ["Zr", 4.56, -11.44, 2.28], ["Zr", -6.83, -11.42, -4.57], ["Zr", -4.55, -9.15, -4.55], ["Zr", -2.29, -6.84, -4.57], ["Zr", -0.01, -4.57, -4.57], ["Zr", -4.55, -11.43, -2.26], ["Zr", -2.28, -9.13, -2.27], ["Zr", -0.01, -6.85, -2.29], ["Zr", 2.29, -4.57, -2.27], ["Zr", -4.56, -13.71, 0.01], ["Zr", -2.28, -11.42, 0.0], ["Zr", 0.0, -9.12, 0.0], ["Zr", 2.27, -6.84, 0.01], ["Zr", -4.57, -15.99, 2.29], ["Zr", -2.28, -13.69, 2.29], ["Zr", 0.01, -11.42, 2.28], ["Zr", 2.29, -9.13, 2.28], ["Zr", 4.57, -6.86, 2.31], ["Zr", -2.28, -16.0, 4.58], ["Zr", 0.0, -13.7, 4.58], ["Zr", 2.3, -11.42, 4.59], ["Zr", 4.57, -9.15, 4.59], ["Zr", -6.85, -9.13, -2.28], ["Zr", -4.56, -6.85, -2.27], ["Zr", -2.29, -4.57, -2.27], ["Zr", 0.01, -2.29, -2.29], ["Zr", -6.84, -11.4, 0.02], ["Zr", -4.56, -9.13, -0.01], ["Zr", -2.3, -6.85, 0.0], ["Zr", -0.01, -4.57, 0.01], ["Zr", -4.57, -11.43, 2.27], ["Zr", -2.28, -9.14, 2.27], ["Zr", -0.01, -6.86, 2.29], ["Zr", 2.29, -4.58, 2.3], ["Zr", -4.56, -13.72, 4.6], ["Zr", -2.28, -11.42, 4.56], ["Zr", 0.01, -9.14, 4.58], ["Zr", -9.13, -9.14, 0.02], ["Zr", -6.85, -6.85, 0.0], ["Zr", -4.55, -4.56, 0.01], ["Zr", -2.27, -2.29, 0.0], ["Zr", 0.0, -0.03, 0.0], ["Zr", -6.85, -9.14, 2.29]]}, "run_times": ["relaxations with the learned potential PET-MAD, and not DFT, 4 runs (208 atoms): 23 to 28 s each on 4 vCPUs (AMD EPYC).", "PBEsol relaxation, in VASP, 4 runs (208 atoms): 1,912 to 3,784 s each on 32 vCPUs (AMD EPYC, Intel Xeon).", "r²SCAN single point with optical matrix elements, in VASP, 6 runs (208 atoms): 1,809 to 3,166 s each on 32 vCPUs (AMD EPYC, Intel Xeon).", "PBEsol single point with optical matrix elements, in VASP, 6 runs (208 atoms): 1,622 to 2,553 s each on 32 vCPUs (AMD EPYC, Intel Xeon).", "LDA single point with optical matrix elements, in VASP, 6 runs (208 atoms): 1,789 to 3,141 s each on 32 vCPUs (AMD EPYC, Intel Xeon)."]}